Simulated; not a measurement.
{"formula": "V2AuGa", "space_group": "P4/mmm", "property": "Bader charges", "method": {"name": "r²SCAN, with Bader's analysis of the density", "program": "our DFT code", "known_error": "In our tests on over 100 crystals, our DFT code's and VASP's mean charges of an element differed by 0.01 e in the median, and by about 0.3 e at most, in perchlorates, where our DFT code's match a calculation with all the electrons."}, "notes": ["A Bader charge is not an oxidation state: in a salt it's usually smaller, and in an alloy it also counts how the atoms share the space.", "Our own script averages the atoms' charges, and gives any maximum of the density on a bond between two like atoms of a non-metal or metalloid to those atoms.", "Electrons between the atoms, as in an electride, count as an atom's unless the density has a maximum there.", "The values leave out spin–orbit coupling.", "The remaining notes are on the crystal's structure and ground state.", "r²SCAN can give a metal moments that are too large, or that the real one lacks, and can choose the wrong order.", "r²SCAN's large moments on V made several metals' volumes over 5% too large in our tests."], "structure": {"cell": {"a": 3.784, "c": 4.185}, "sites": [["V", "2e", 0, 0.5, 0.5], ["Au", "1a", 0, 0, 0], ["Ga", "1c", 0.5, 0.5, 0]], "relaxed_in": "r²SCAN", "starting_structure": "a calculated one from the Alexandria database"}, "values": {"mean_charges_e": {"V": 0.82, "Au": -1.5, "Ga": -0.15}, "mean_basin_volumes_Å3": {"V": 11.6, "Au": 21.8, "Ga": 15.0}}, "ground_state": {"method": "r²SCAN", "program": "our DFT code", "energy_above_hull_meV_per_atom": 0, "magnetic_order": "antiferromagnetic"}, "run_times": {"this_property": ["Our DFT code, r²SCAN single point with Bader charges (8 atoms, 726 k-points, spin-polarised): 40 s on 4 vCPUs (AMD EPYC)."]}}